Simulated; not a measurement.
{"formula": "MgZn2TeO6", "space_group": "C2/c", "property": "Seebeck coefficient against doping and temperature", "of": {"carriers": "holes"}, "method": {"name": "Boltzmann equation at a constant relaxation time, on r²SCAN's bands with spin–orbit coupling", "program": "The DFT code and BoltzTraP2 26.3.1", "known_error": "In our only tests with gaps over 1 eV in r²SCAN, on three oxides and TiCoSb, whose gaps reach 2.2 eV, it fell short of all 14 measured coefficients, typically by a third."}, "notes": ["BoltzTraP2 interpolated the bands from 267 k-points that symmetry leaves distinct, and misses further points near the edges by about 1 meV.", "Each mass is that of one parabolic band with as many holes and the same conductivity or Seebeck coefficient.", "The values without an axis are for grains of all orientations side by side. In so low a symmetry the axes are the conductivity's principal ones, which are found anew at each doping and temperature.", "While one sign of carrier conducts, the coefficient depends on how the relaxation time changes with energy, and not on its length. The second set of values has scattering in proportion to the density of states, which in doped crystals missed measurements by more, nearly always falling short, and sometimes had the wrong sign.", "Doping only moves the Fermi level in the static crystal's bands, which is crude at 10²¹ per cm³. Phonon drag and polarons are left out, and whether the crystal can be so doped or so heated isn't calculated.", "The remaining notes are on the crystal's structure and ground state.", "The gap in r²SCAN is typically 20 to 30% too narrow, by our tests."], "caution": "Some of these results are doubtful; see the notes after them.", "structure": {"cell": {"a": 9.642, "b": 8.989, "c": 5.307, "beta": 97.73}, "sites": [["Mg", "4e", 0, 0.0862, 0.25], ["Zn", "8f", 0.1866, 0.4026, 0.2977], ["Te", "4e", 0, 0.7377, 0.25], ["O", "8f", 0.1047, 0.2463, 0.0799], ["O", "8f", 0.1086, 0.0973, 0.6258], ["O", "8f", 0.1258, 0.406, 0.6387]], "relaxed_in": "r²SCAN", "starting_structure": "a guess, made by putting other elements into another crystal's structure, and relaxing or resizing it with learned potentials"}, "values": {"net_doping_per_cm3": [1e+18, 1e+19, 1e+20, 1e+21], "seebeck_coefficient_microvolt_per_K": {"300 K": [776, 578, 380, 183], "600 K": [831, 632, 434, 236], "900 K": [863, 665, 466, 268]}, "seebeck_coefficient_with_scattering_by_density_of_states_microvolt_per_K": {"300 K": [754, 556, 359, 172], "600 K": [821, 622, 424, 227], "900 K": [850, 652, 454, 255]}, "seebeck_coefficient_by_axis_microvolt_per_K": {"best conducting": {"300 K": [770, 571, 373, 176], "600 K": [818, 620, 421, 222], "900 K": [848, 650, 451, 253]}, "second": {"300 K": [809, 610, 412, 215], "600 K": [858, 660, 461, 261], "900 K": [879, 681, 482, 282]}, "third": {"300 K": [756, 558, 359, 162], "600 K": [846, 648, 450, 258], "900 K": [911, 713, 515, 320]}}, "conductivity_over_relaxation_time_1e18_per_ohm_m_s": {"300 K": [0.0067, 0.067, 0.66, 6.1], "600 K": [0.0049, 0.049, 0.49, 4.7], "900 K": [0.0039, 0.039, 0.39, 3.7]}, "conductivity_over_relaxation_time_by_axis_1e18_per_ohm_m_s": {"best conducting": {"300 K": [0.014, 0.14, 1.4, 13], "600 K": [0.0097, 0.097, 0.97, 9.1], "900 K": [0.0072, 0.072, 0.72, 6.8]}, "second": {"300 K": [0.004, 0.04, 0.4, 4.0], "600 K": [0.0038, 0.038, 0.38, 3.8], "900 K": [0.0034, 0.034, 0.34, 3.3]}, "third": {"300 K": [0.0017, 0.017, 0.17, 1.5], "600 K": [0.0012, 0.012, 0.12, 1.1], "900 K": [0.0011, 0.011, 0.11, 1.1]}}, "fermi_level_below_the_valence_band_top_eV": {"300 K": [-0.18, -0.12, -0.06, 0.01], "600 K": [-0.41, -0.29, -0.17, -0.04], "900 K": [-0.65, -0.47, -0.3, -0.11]}, "conductivity_mass_in_electron_masses": {"300 K": [4.2, 4.2, 4.3, 4.6], "600 K": [5.7, 5.7, 5.8, 6.0], "900 K": [7.2, 7.2, 7.3, 7.5]}, "seebeck_mass_in_electron_masses": {"300 K": [8.9, 8.9, 8.9, 8.3], "600 K": [6.8, 6.8, 6.8, 6.5], "900 K": [5.8, 5.8, 5.8, 5.7]}, "highest_power_factor_over_relaxation_time_1e10_W_per_m_K2_s": {"300 K": 21, "600 K": 26, "900 K": 27}, "doping_at_that_power_factor_per_cm3": {"300 K": 1e+21, "600 K": 1e+21, "900 K": 1e+21}, "seebeck_coefficient_at_that_power_factor_microvolt_per_K": {"300 K": 183, "600 K": 236, "900 K": 268}, "gap_of_these_bands_eV": 2.65}, "ground_state": {"method": "r²SCAN", "program": "dft", "energy_above_hull_meV_per_atom": 0, "magnetic_order": "none"}, "notes_on_the_results": {"notes": ["The bands have a gap of 2.65 eV, against a gap of 2.65 eV without spin–orbit coupling.", "Within 0.3 eV of their top, the valence bands have maxima at a point near k = (0.1, 0.3, −0.31) (2 valleys), at the zone-boundary point k = (1, 0, −0.5) (one valley, 0.08 eV lower), at a point near k = (0.73, 0, −0.43) (2 valleys, 0.16 eV lower), at the zone-boundary point k = (1, 0, 0) (one valley, 0.23 eV lower) and further off at other points. Here k is in the reciprocal axes of the conventional cell. Valleys with a barrier of under 15 meV between them count as one.", "The highest power factor is sought among the dopings of 10¹⁷ to 10²¹ per cm³ that give the coefficient the carriers' own sign, and leave the Fermi level within 0.5 eV of the gap. At 300, 600 and 900 K it is still rising at one of those limits."]}, "run_times": {"this_property": ["r²SCAN+SOC single point with band energies, 3 runs (20 atoms, 48 k-points): from 25 s (bands at 46 k-points) to 69 s (bands at 206 k-points) on 16 vCPUs (AMD EPYC), summing to 2.0 min.", "BoltzTraP2, band interpolation and Boltzmann transport (20 atoms, 15 bands, 267 irreducible k-points): 5 s on 4 vCPUs (Intel Xeon).", "BoltzTraP2, band interpolation and search for valleys (20 atoms, 15 bands, 267 irreducible k-points): 4 s on 4 vCPUs (Intel Xeon).", "Together these used 33 vCPU-minutes."]}}